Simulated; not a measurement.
{"formula": "Co4AlGe", "space_group": "Pmc2_1", "property": "magnetocrystalline anisotropy and orbital moments", "method": {"name": "r²SCAN with spin–orbit coupling, in the projected form, by second variation, summed by tetrahedra, without the spins' canting", "program": "dft", "known_error": "On 20 ferromagnetic metals in our tests, given their measured structures and orders, it had the measured easy direction for 16 and the anisotropy constant within a factor of two for 10, but another order can reverse its sign. r²SCAN has no unique form for spins that can tilt. On 60 random magnets with small cells, in the DFT code but with smearing, older PAW data and coarser k-meshes, the spin–orbit part in its multicollinear form, which we trust less, differed from the projected form's by a median of 21%, and had the other sign for 6."}, "notes": ["The anisotropy field is 2K/M, the magnetic hardness is √(K/μ₀M²), and the bound on the energy product is for a coercivity as large as that field.", "The anisotropy is for 0 K, and includes the dipolar energy. We haven't tested the orbital moments against measurements.", "An element's sites are numbered as they come in the structure.", "The remaining notes are on the crystal's structure and ground state.", "r²SCAN puts the magnetic metals Cr, Fe and Co too low in energy beside many of their compounds, so one that has been made can seem unstable, most of all where that element is among its competing phases.", "r²SCAN can give a metal moments that are too large, or that the real one lacks, and can choose the wrong order."], "values": {"anisotropy_constant_MJ_per_m3": 0.78, "anisotropy_energy_meV_per_magnetic_atom": 0.084, "easy_axis": "a", "hard_axis": "c", "direction_is_clear_of_the_k_point_error": true, "anisotropy_field_T": 2.4, "magnetic_hardness_parameter": 1.22, "bound_on_the_energy_product_kJ_per_m3": 131, "spin_magnetisation_T": 0.81, "orbital_moments_μB": {"spins along a": {"Co1": 0.062, "Co2": 0.043, "Co3": 0.057, "Co4": 0.067}, "spins along b": {"Co1": 0.059, "Co2": 0.026, "Co3": 0.056, "Co4": 0.061}}}, "structure": {"cell": {"a": 3.866, "b": 7.274, "c": 4.903}, "sites": [["Co", "2a", 0, 0.0162, 0], ["Co", "2a", 0, 0.3134, 0.383], ["Co", "2b", 0.5, 0.162, 0.718], ["Co", "2b", 0.5, 0.5004, 0.5938], ["Al", "2a", 0, 0.356, 0.8653], ["Ge", "2b", 0.5, 0.1759, 0.2238]], "relaxed_in": "r²SCAN", "starting_structure": "a guess, made by putting other elements into another crystal's structure, and relaxing or resizing it with learned potentials"}, "ground_state": {"method": "r²SCAN", "program": "dft", "energy_above_hull_meV_per_atom": 121, "magnetic_order": "ferromagnetic"}, "notes_on_the_results": {"notes": ["Spin–orbit coupling is added to the collinear state by second variation. In r²SCAN the spin moments within atomic spheres are Co1 1.59, Co2 0.89, Co3 1.37, Co4 1.43, Al −0.05, Ge −0.03 μB.", "The easiest direction is a. Spins along b cost 0.084 meV per magnetic atom more, and along c, the hardest, 0.131. The barrier between the first two is K = 0.78 MJ/m³, to within about 0.04 from the k-points and how they are summed.", "In meV per magnetic atom, the energy along b less that along a is made of +0.082 from spin–orbit coupling in second variation with smearing, +0.001 from removing the smearing and +0.001 from the dipolar fields between the atoms (without a sample's shape). Half the change in each element's spin–orbit energy is Co +0.076, Al +0.000, Ge +0.005. That splits what two elements cause together equally between them, and would add up to the first part if second order were exact.", "Orbital moments are means over a site's atoms, projected on orthogonalised (Löwdin) atomic orbitals, in second variation, and positive where parallel to the atom's spin.", "The dipolar part is summed over the spin density of the run without spin–orbit coupling. It leaves out each atom's field on itself, taking an atom to be all the points that lie nearest to it.", "In its projected form, r²SCAN sees the spin density only along the direction that is being tested, so a tilt of the spins away from that direction has no exchange field. Symmetry lets the spins cant when they lie along some of these directions. The projected form leaves out the energy of that canting, which can exceed the whole anisotropy, and reverse its sign.", "The finest k-mesh has 2,560 points. The directions' energies are summed on it by tetrahedra, which have no smearing but converge more slowly with the k-mesh. The density, the spin and orbital moments and the elements' shares have a Gaussian smearing of 0.1 eV. The PAW data and the cutoff, of 561 eV, are the defaults of the DFT code."]}, "run_times": {"this_property": ["r²SCAN single point (12 atoms, 320 k-points, spin-polarised): 63 s on 8 vCPUs (Intel Xeon).", "NumPy and SciPy, dipolar sum over the spin density: 7 s on 8 vCPUs (Intel Xeon).", "r²SCAN single point with force-theorem magnetic anisotropy, continued from the converged state (12 atoms, 320 k-points, 2,560-point k-mesh for the non-self-consistent bands, spin-polarised): 8.5 min on 8 vCPUs (Intel Xeon).", "Together these used 77 vCPU-minutes."]}}